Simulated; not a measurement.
{"series": "A metal's adatom takes a ligand from the terrace and desorbs (the metal and its face: W on W(110); the element that it takes: F; its other ligands, which are O atoms: 1; the atoms of that element on the cell's terrace: 4)", "what_changes": "the atoms of that element that it already has", "about": "These values are gathered from the members' own records, and the series may have further members that aren't given here. A pair of members is compared in the methods that have both. The methods disagree on it if two put it in opposite orders, each by more than any stated margin, and it's otherwise too close to tell if one is within that margin. Signs are counted likewise. A percentage is null where the mean size is within the margin. Agreement between methods doesn't show that they're right.", "quantities": [{"quantity": "the barrier to the ligand's uptake, from the lowest earlier minimum, in eV", "methods_and_checks": ["Plane-wave PAW DFT on slabs in the DFT code, with no zero-point terms. A learned potential proposed the structures, r²SCAN+rVV10 converged them, and any other method is a single point on those. This sort of step hasn't been checked against measurements. In a related check of 14 measured bonds of H, O, Cl and I atoms to metals, r²SCAN+rVV10 overbound by a mean 12% (28% in the four with a halogen), where RPBE erred by 5%. RPBE has no dispersion term, so can put a state that dispersion binds, as it does a large adsorbed molecule, far too high. The methods' agreement is therefore also counted without it. Each member's path starts from just one arrangement. So a difference of several tenths of an eV, or as much as a barrier itself, may only reflect the side from which the ligand comes, or a missed path."], "members": [{"member": "0", "note": "Its own record lists a doubt. The barrier's saddle is that of the approach across the terrace, with the new bond's atoms still 3.1 Å apart. The barrier counts from before a move of 1.5 Å to the path's start, whose own saddle wasn't located. Its path ends 0.22 eV above the lowest adsorbed product found. ", "r²SCAN+rVV10": 0.46, "rev-vdW-DF2": 0.38, "RPBE": 0.27}, {"member": "1", "note": "Its own record lists a doubt. Its path ends 0.16 eV above the lowest adsorbed product found.", "r²SCAN+rVV10": 0.73, "rev-vdW-DF2": 0.65, "RPBE": 0.5}, {"member": "2", "note": "Its own record lists a doubt. It counts from a form of the surface 0.16 eV below the prepared one. Its path ends 0.77 eV above the lowest adsorbed product found.", "r²SCAN+rVV10": 0.8, "rev-vdW-DF2": 0.71, "RPBE": 0.55}, {"member": "3", "note": "Its own record lists a doubt. It counts from a form of the surface 0.14 eV below the prepared one. The barrier counts from before a move of 3.0 Å to the path's start, whose own saddle wasn't located.", "r²SCAN+rVV10": 1.1, "rev-vdW-DF2": 1.03, "RPBE": 1.08}], "agreement": {"margin": 0.03, "all methods but RPBE": {"on_each_member's_sign": {"agree": 4, "disagree": 0}, "on_each_pair's_order": {"agree": 6, "disagree": 0}}, "all methods": {"on_each_member's_sign": {"agree": 4, "disagree": 0}, "on_each_pair's_order": {"agree": 6, "disagree": 0}}, "rev-vdW-DF2 against r²SCAN+rVV10": {"on_each_member's_sign": {"agree": 4, "disagree": 0}, "on_each_pair's_order": {"agree": 6, "disagree": 0}, "mean_difference": -0.08, "mean_absolute_difference_as_percent_of_the_mean_size": 10.4, "mean_absolute_difference_in_changes_between_members_as_percent_of_their_mean_size": 3.0}, "RPBE against r²SCAN+rVV10": {"on_each_member's_sign": {"agree": 4, "disagree": 0}, "on_each_pair's_order": {"agree": 6, "disagree": 0}, "mean_difference": -0.172, "mean_absolute_difference_as_percent_of_the_mean_size": 22.3, "mean_absolute_difference_in_changes_between_members_as_percent_of_their_mean_size": 36.7}}}, {"quantity": "the reaction energy of the ligand's uptake, to the lowest adsorbed product found, in eV", "methods_and_checks": ["Plane-wave PAW DFT on slabs in the DFT code, with no zero-point terms. A learned potential proposed the structures, r²SCAN+rVV10 converged them, and any other method is a single point on those. This sort of step hasn't been checked against measurements. In a related check of 14 measured bonds of H, O, Cl and I atoms to metals, r²SCAN+rVV10 overbound by a mean 12% (28% in the four with a halogen), where RPBE erred by 5%. RPBE has no dispersion term, so can put a state that dispersion binds, as it does a large adsorbed molecule, far too high. The methods' agreement is therefore also counted without it."], "members": [{"member": "0", "note": "Its own record lists a doubt.", "r²SCAN+rVV10": -1.03, "rev-vdW-DF2": -0.96, "RPBE": -1.23}, {"member": "1", "note": "Its own record lists a doubt. r²SCAN+rVV10 chose that product, and in RPBE the path's end is lower.", "r²SCAN+rVV10": 0.38, "rev-vdW-DF2": 0.48}, {"member": "2", "note": "Its own record lists a doubt. It counts from a form of the surface 0.16 eV below the prepared one.", "r²SCAN+rVV10": -0.03, "rev-vdW-DF2": -0.01, "RPBE": -0.04}, {"member": "3", "note": "Its own record lists a doubt. It counts from a form of the surface 0.14 eV below the prepared one.", "r²SCAN+rVV10": 0.87, "rev-vdW-DF2": 0.79, "RPBE": 0.79}]}, {"quantity": "the desorption energy of the lowest adsorbed product found, in eV", "methods_and_checks": ["Plane-wave PAW DFT on slabs in the DFT code, with no zero-point terms. A learned potential proposed the structures, r²SCAN+rVV10 converged them, and any other method is a single point on those. This sort of step hasn't been checked against measurements. In a related check of 14 measured bonds of H, O, Cl and I atoms to metals, r²SCAN+rVV10 overbound by a mean 12% (28% in the four with a halogen), where RPBE erred by 5%. RPBE has no dispersion term, so can put a state that dispersion binds, as it does a large adsorbed molecule, far too high. The methods' agreement is therefore also counted without it."], "members": [{"member": "0", "note": "Its own record lists a doubt.", "r²SCAN+rVV10": 6.68, "rev-vdW-DF2": 6.46, "RPBE": 5.37}, {"member": "1", "note": "Its own record lists a doubt. r²SCAN+rVV10 chose that product, and in RPBE the path's end is lower.", "r²SCAN+rVV10": 5.28, "rev-vdW-DF2": 4.66, "RPBE": 3.46}, {"member": "2", "note": "Its own record lists a doubt.", "r²SCAN+rVV10": 5.21, "rev-vdW-DF2": 4.67, "RPBE": 3.31}, {"member": "3", "note": "Its own record lists a doubt.", "r²SCAN+rVV10": 3.54, "rev-vdW-DF2": 2.99, "RPBE": 1.51}], "agreement": {"margin": 0.03, "all methods but RPBE": {"on_each_member's_sign": {"agree": 4, "disagree": 0}, "on_each_pair's_order": {"agree": 5, "disagree": 0, "too_close_to_tell": 1}}, "all methods": {"on_each_member's_sign": {"agree": 4, "disagree": 0}, "on_each_pair's_order": {"agree": 5, "disagree": 0, "too_close_to_tell": 1}}, "rev-vdW-DF2 against r²SCAN+rVV10": {"on_each_member's_sign": {"agree": 4, "disagree": 0}, "on_each_pair's_order": {"agree": 5, "disagree": 0, "too_close_to_tell": 1}, "mean_difference": -0.482, "mean_absolute_difference_as_percent_of_the_mean_size": 9.3, "mean_absolute_difference_in_changes_between_members_as_percent_of_their_mean_size": 12.8}, "RPBE against r²SCAN+rVV10": {"on_each_member's_sign": {"agree": 4, "disagree": 0}, "on_each_pair's_order": {"agree": 6, "disagree": 0}, "mean_difference": -1.77, "mean_absolute_difference_as_percent_of_the_mean_size": 34.1, "mean_absolute_difference_in_changes_between_members_as_percent_of_their_mean_size": 23.6}}}, {"quantity": "the reaction energy, to the product in the gas, in eV", "methods_and_checks": ["Plane-wave PAW DFT on slabs in the DFT code, with no zero-point terms. A learned potential proposed the structures, r²SCAN+rVV10 converged them, and any other method is a single point on those. This sort of step hasn't been checked against measurements. In a related check of 14 measured bonds of H, O, Cl and I atoms to metals, r²SCAN+rVV10 overbound by a mean 12% (28% in the four with a halogen), where RPBE erred by 5%. RPBE has no dispersion term, so can put a state that dispersion binds, as it does a large adsorbed molecule, far too high. The methods' agreement is therefore also counted without it."], "members": [{"member": "0", "note": "Its own record lists a doubt.", "r²SCAN+rVV10": 5.64, "rev-vdW-DF2": 5.5, "RPBE": 4.14}, {"member": "1", "note": "Its own record lists a doubt.", "r²SCAN+rVV10": 5.66, "rev-vdW-DF2": 5.14, "RPBE": 3.97}, {"member": "2", "note": "Its own record lists a doubt. It counts from a form of the surface 0.16 eV below the prepared one.", "r²SCAN+rVV10": 5.18, "rev-vdW-DF2": 4.65, "RPBE": 3.27}, {"member": "3", "note": "Its own record lists a doubt. It counts from a form of the surface 0.14 eV below the prepared one.", "r²SCAN+rVV10": 4.41, "rev-vdW-DF2": 3.78, "RPBE": 2.3}], "agreement": {"margin": 0.03, "all methods but RPBE": {"on_each_member's_sign": {"agree": 4, "disagree": 0}, "on_each_pair's_order": {"agree": 5, "disagree": 0, "too_close_to_tell": 1}}, "all methods": {"on_each_member's_sign": {"agree": 4, "disagree": 0}, "on_each_pair's_order": {"agree": 5, "disagree": 0, "too_close_to_tell": 1}}, "rev-vdW-DF2 against r²SCAN+rVV10": {"on_each_member's_sign": {"agree": 4, "disagree": 0}, "on_each_pair's_order": {"agree": 5, "disagree": 0, "too_close_to_tell": 1}, "mean_difference": -0.455, "mean_absolute_difference_as_percent_of_the_mean_size": 8.7, "mean_absolute_difference_in_changes_between_members_as_percent_of_their_mean_size": 35.2}, "RPBE against r²SCAN+rVV10": {"on_each_member's_sign": {"agree": 4, "disagree": 0}, "on_each_pair's_order": {"agree": 5, "disagree": 0, "too_close_to_tell": 1}, "mean_difference": -1.8, "mean_absolute_difference_as_percent_of_the_mean_size": 34.5, "mean_absolute_difference_in_changes_between_members_as_percent_of_their_mean_size": 48.7}}}]}